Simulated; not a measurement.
{"formula": "Cu2As2O7", "space_group": "C2/m", "property": "band gap", "method": {"name": "HSE06, without phonons or spin–orbit coupling", "program": "dft", "known_error": "In our tests on nine magnetic oxides of copper, HSE06's gap was always wider than the measured one, by 1.4 eV on average."}, "notes": ["Whether the gap is direct is judged in the zone of the magnetic cell, which is twice as large as the crystal's primitive cell and folds its bands.", "Excitations within a partly filled d shell can absorb light far below this gap.", "The remaining notes are on the crystal's structure and ground state.", "A real form can lie above another if it is made at high pressure or temperature. DFT can also misrank two forms, as r²SCAN puts rutile above anatase, and hcp Co above bcc.", "r²SCAN can choose the wrong magnetic order, or give one to a crystal that really has none."], "values": {"band_gap_eV": 4.16, "gap_type": "indirect", "least_direct_gap_eV": 4.25, "sizes_of_the_largest_moments_within_atomic_spheres_μB": {"Cu": 0.78}}, "structure": {"cell": {"a": 7.23, "b": 8.247, "c": 4.89, "beta": 111.34}, "sites": [["Cu", "4g", 0, 0.3136, 0], ["As", "4i", 0.2061, 0, 0.405], ["O", "2c", 0, 0, 0.5], ["O", "4i", 0.3982, 0, 0.7334], ["O", "8j", 0.2072, 0.1676, 0.2159]], "relaxed_in": "r²SCAN", "starting_structure": "a measured one from the Crystallography Open Database"}, "ground_state": {"method": "r²SCAN", "program": "dft", "energy_above_hull_meV_per_atom": 12, "band_gap_eV": 1.47, "magnetic_order": "antiferromagnetic"}, "notes_on_the_results": {"notes": ["The remaining notes are on the crystal's structure and ground state.", "Another structure of this formula, a measured one (COD 4505377) in space group C2/c, lies 10 meV per atom below the crystal."]}, "run_times": {"this_property": ["HSE06 single point with band energies (22 atoms, 36 k-points, bands at 4 k-points, spin-polarised): 3.4 min on 16 vCPUs (AMD EPYC)."]}}